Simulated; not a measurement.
{"case": "Ge in place of Ga at the interface of Pd(001) on GaN(0001)", "method": "The results below are calculated by density functional theory, and not measured. Each follows the name of its functional. The learned potential PET-MAD relaxed 102 starting structures. From its lowest and displacements of the best, r²SCAN in our DFT code (PAW, 500 eV, Gaussian smearing of 0.1 eV) relaxed 22 to 0.02 eV/Å on a shifted 4×2 k-mesh, and gave the listed sites' values on 7×4. The slab has a dipole correction. Its two ends are held, at the distance that PET-MAD's relaxation or else the clean cell gave, unless r²SCAN's stress across it was over 0.3 GPa and so reset that. HSE06, also in our DFT code, ran on the whole cell at r²SCAN's structures. Its value is its difference from r²SCAN on 2×2, added to r²SCAN's. Taking that on 2×2 with another shift instead moves the energies and shifts that are given by up to 0.05 eV. For 4 of HSE06's sites our DFT code warned that a state with a gap or unpaired electrons might lie lower, which wasn't pursued. Band edges are the bulk crystal's in the same functional, placed in the cell by the potential at its atoms. For the lower density, only each region's lowest site, and any undistorted rival of a distorted one, were relaxed again by r²SCAN in a wider cell, with spin where they had it and values on 3×3. The meshes leave a change of under about 0.03 eV between the densities unresolved. A site has spin only where a moment is given. Nothing has spin–orbit coupling.", "check_against_measurements": "Too few measurements were found to check this method on compounds: r²SCAN missed 5 measured shifts of the barrier, all but one by hydrogen at an unknown density, by 0.06 eV (root mean square), against 0.14 eV for guessing no change. At contacts on Si and Ge the same method failed its checks of both segregation energies and shifts. No measurement tested a segregation or partition energy at a contact on a compound, which site is lowest, the barriers themselves, or any value in HSE06 or at the lower density.", "numerical_checks": "In 24 cases at contacts, r²SCAN single points in VASP came within 0.08 eV of our DFT code's for one segregation energy each and any shift, and a finer k-mesh moved those by up to 0.04 eV. A longer search found no lower site for that energy but for a form of Se in Si that only a dense sheet can take. A slab thinner by a fifth moved four dopants' energies at one contact by up to 0.07 eV from the semiconductor's interior and 0.13 eV from the metal's.", "limits": "This is one ordered interface at 0 K, with one dopant atom in each cell. It has no steps, dislocations, vacancies, clusters or second phases, which can dominate a real sample, and nothing tests whether so much of the dopant would dissolve.", "interface": "Calculated figures here are r²SCAN's, unless another method is named. Pd (fcc, space group Fm-3m, with a = 3.91 Å before straining) is laid with its (001) face on GaN(0001), and its [1 1 0] direction along the semiconductor's [−2 1 1 0]. The semiconductor has r²SCAN's own lattice, and the contact is strained to fit it, by +2.5% along that direction and −0.3% across it, with a shear strain of 3.2%. This orientation was picked because it fits a small cell, and needn't be the one in which a real film grows. The GaN ends in a plane of 8 Ga. The next plane has 9 Pd, and the one over it 9 Pd. The bonds from the semiconductor to the contact, up to 1.2 times the sum of the covalent radii, are 21 Ga–Pd of 2.52 to 3.09 Å. The slab has 24 Å of the semiconductor under 15 Å of the contact. The contact's far face is held on the strained crystal's sites, and is bare. The clean slab is calculated without spin, though r²SCAN would give the contact moments of up to 0.4 μB an atom, which the real metal lacks. Hydrogen closes 6 of the 8 bonds of the semiconductor's far face, and lone pairs fill the rest. A thick or doped crystal would screen the semiconductor's polarisation, but this slab doesn't, so an electron's energy falls by 0.035 eV for each Å of depth. The learned potential PET-MAD searched over where the contact begins and how the two lie, with single atoms of Pd added or removed, and r²SCAN relaxed 3 of its lowest structures. The lowest of those was taken. Short anneals with that potential then found no lower arrangement of the same atoms. The search may have missed a lower structure, and kept only abrupt ones, so any mixing or further reaction of the two crystals is left out. The structure wasn't compared with a measured one.", "definitions": "The segregation energy is that of the cell with Ge on the lowest site found at the interface, less that with it on the lowest found in one side's interior, both in place of Ga. It is negative where the dopant prefers the interface, which reaches from about 3.9 Å under the boundary to 4.0 Å over it. The boundary is the height at which GaN, below, meets Pd. The energies in sites count from that lowest site at the interface. Every cell is neutral and has one dopant, so in an interior too the dopants form a sheet. Its carriers can pass to the other side, 1 to 2 nm away, so that reference isn't a bulk crystal's at a set Fermi level. The shift is the doped cell's barrier for electrons less the clean cell's, from the electrostatic potential at the deep atoms of each side, so that it includes any band bending in the first 1 to 2 nm. The barrier for holes changes by as much the other way. A barrier lies between the Fermi level and a band edge of bulk GaN, and is negative where the Fermi level is in that band. It wasn't tried in place of N or Pd or as an interstitial, where it may lie lower.", "warnings": ["HSE06 had a coarse k-mesh here, on which other contacts' shifts were up to about 0.1 eV off.", "Inside GaN the dopant trades some charge with Pd, which lowers that reference by an amount that depends on its depth and density.", "Some of these results are doubtful; see the notes after them."], "dopant_density_in_1e14_per_cm2": 1.42, "segregation_energy_eV": {"from the interior of GaN": {"r2SCAN": -1.6, "HSE06": -1.73}}, "electron_barrier_shift_eV": {"r2SCAN": -0.07, "HSE06": -0.1}, "lowest_site_at_the_interface": {"relaxed_in": "r2SCAN", "place": "the first atomic layer of GaN", "sort": "in place of Ga", "height_over_the_boundary_A": -1.0, "neighbours": "3 N at 1.91 to 1.95 Å and 2 Pd at 2.45 to 2.55 Å", "replaces_atom": 124}, "barriers_eV": {"r2SCAN": {"clean": {"for electrons": 1.34, "for holes": 1.01}, "doped": {"for electrons": 1.27, "for holes": 1.08}}, "HSE06": {"clean": {"for electrons": 1.81, "for holes": 1.38}, "doped": {"for electrons": 1.71, "for holes": 1.48}}}, "at_a_lower_density_in_r2SCAN": {"dopant_density_in_1e14_per_cm2": 0.71, "segregation_energy_eV": {"from the interior of GaN": -1.29}, "electron_barrier_shift_eV": -0.04, "neighbours_at_the_interface": "3 N at 1.91 to 1.94 Å and 2 Pd at 2.45 to 2.55 Å"}, "sites": [{"relaxed_in": "r2SCAN", "place": "the interior of GaN", "sort": "in place of Ga", "height_over_the_boundary_A": -14.1, "neighbours": "4 N at 1.87 to 1.89 Å", "replaces_atom": 71, "counts_as_the_interface": false, "energy_eV": {"r2SCAN": 1.6, "HSE06": 1.73}, "raises_the_upper_ends_levels_against_the_lowers_by_eV": {"r2SCAN": 1.24}}, {"relaxed_in": "r2SCAN", "place": "the fifth atomic layer of GaN", "sort": "in place of Ga", "height_over_the_boundary_A": -6.3, "neighbours": "4 N at 1.86 to 1.90 Å", "replaces_atom": 127, "counts_as_the_interface": false, "energy_eV": {"r2SCAN": 0.8}, "raises_the_upper_ends_levels_against_the_lowers_by_eV": {"r2SCAN": 0.9}}, {"relaxed_in": "r2SCAN", "place": "the third atomic layer of GaN", "sort": "in place of Ga", "height_over_the_boundary_A": -3.7, "neighbours": "4 N at 1.84 to 1.90 Å", "replaces_atom": 137, "counts_as_the_interface": true, "energy_eV": {"r2SCAN": 0.32, "HSE06": 0.3}, "electron_barrier_shift_eV": {"r2SCAN": -0.56, "HSE06": -0.65}}, {"relaxed_in": "r2SCAN", "place": "the first atomic layer of GaN", "sort": "in place of Ga", "height_over_the_boundary_A": -1.0, "neighbours": "3 N at 1.91 to 1.95 Å and 2 Pd at 2.45 to 2.55 Å", "replaces_atom": 124, "counts_as_the_interface": true, "energy_eV": {"r2SCAN": 0.0, "HSE06": 0.0}, "electron_barrier_shift_eV": {"r2SCAN": -0.07, "HSE06": -0.1}}, {"relaxed_in": "r2SCAN", "place": "the first atomic layer of GaN", "sort": "in place of Ga", "height_over_the_boundary_A": -1.0, "neighbours": "3 N at 1.92 to 1.96 Å and 2 Pd at 2.46 to 2.55 Å", "replaces_atom": 130, "counts_as_the_interface": true, "energy_eV": {"r2SCAN": 0.01, "HSE06": 0.01}, "electron_barrier_shift_eV": {"r2SCAN": -0.08, "HSE06": -0.11}}, {"relaxed_in": "r2SCAN", "place": "the first atomic layer of GaN", "sort": "in place of Ga", "height_over_the_boundary_A": -1.0, "neighbours": "3 N at 1.92 to 1.96 Å and 2 Pd at 2.46 to 2.60 Å", "replaces_atom": 154, "counts_as_the_interface": true, "energy_eV": {"r2SCAN": 0.07}, "electron_barrier_shift_eV": {"r2SCAN": -0.07}}, {"relaxed_in": "r2SCAN", "place": "the first atomic layer of GaN", "sort": "in place of Ga", "height_over_the_boundary_A": -1.0, "neighbours": "3 N at 1.92 to 1.96 Å and 2 Pd at 2.48 to 2.57 Å", "replaces_atom": 136, "counts_as_the_interface": true, "energy_eV": {"r2SCAN": 0.06}, "electron_barrier_shift_eV": {"r2SCAN": -0.07}}], "change_in_an_electrons_potential_energy": {"about": "In r²SCAN, with the dopant on that lowest site: the median over the other atoms in slices of 4 Å, against the deep atoms of GaN.", "height_over_the_boundary_A": [-25, -22, -18, -14, -10, -6, -2, 2, 6, 10, 14, 16], "eV": [0.0, 0.0, 0.0, 0.0, 0.0, -0.01, -0.01, 0.06, 0.08, 0.07, 0.07, 0.07]}, "structures": {"about": "Cartesian positions in Å, both relaxed in r²SCAN. The doped one has the lowest site at the interface, and began from PET-MAD's relaxed structure. Atoms count from 1.", "cell": [[-6.3657, 0.0, 0.0], [3.1829, -11.0258, 0.0], [0.0, 0.0, 55.5548]], "boundary_z": 32.58, "held_atoms": [1, 2, 9, 10, 17, 18, 25, 26, 33, 34, 41, 42, 49, 50, 57, 58, 65, 66, 67, 68, 69, 70, 198, 199, 204, 205, 210, 211, 216, 217, 222, 223, 228, 229, 234, 235, 240, 241, 246, 247], "clean": ["Ga -1.651 -8.303 8.101", "N -3.171 -9.187 7.460", "Ga -1.584 -8.268 13.301", "N -1.573 -8.263 10.058", "Ga -3.173 -9.185 10.696", "N -3.174 -9.185 12.648", "N -1.584 -8.268 15.247", "Ga -3.175 -9.187 15.895", "Ga -3.171 -5.426 8.103", "N 1.604 -6.429 7.519", "Ga -3.174 -5.508 13.301", "N -3.172 -5.521 10.059", "Ga 1.606 -6.434 10.714", "N 1.600 -6.429 12.657", "N -3.175 -5.511 15.247", "Ga 1.600 -6.430 15.895", "Ga -4.698 -2.791 8.101", "N 0.012 -3.673 7.520", "Ga -4.763 -2.756 13.301", "N -4.770 -2.750 10.058", "Ga 0.010 -3.662 10.713", "N 0.009 -3.674 12.657", "N -4.766 -2.755 15.247", "Ga 0.008 -3.673 15.895", "Ga 1.675 -8.303 8.100", "N 0.012 -9.180 7.522", "Ga 1.602 -8.268 13.301", "N 1.594 -8.263 10.057", "Ga 0.010 -9.176 10.714", "N 0.009 -9.187 12.657", "N 1.600 -8.268 15.247", "Ga 0.008 -9.186 15.895", "Ga 0.012 -5.518 8.144", "N -1.581 -6.430 7.519", "Ga 0.009 -5.511 13.305", "N 0.010 -5.507 10.061", "Ga -1.585 -6.434 10.714", "N -1.581 -6.429 12.657", "N 0.008 -5.511 15.249", "Ga -1.584 -6.430 15.895", "Ga -1.644 -2.791 8.101", "N -3.171 -3.669 7.463", "Ga -1.584 -2.756 13.301", "N -1.575 -2.750 10.059", "Ga -3.173 -3.673 10.697", "N -3.174 -3.673 12.649", "N -1.584 -2.755 15.247", "Ga -3.175 -3.674 15.895", "Ga 0.012 -11.021 8.145", "N -4.764 -0.917 7.519", "Ga 0.009 -11.024 13.304", "N 0.010 -11.023 10.062", "Ga -4.772 -0.921 10.714", "N -4.764 -0.916 12.657", "N 0.008 -11.024 15.249", "Ga -4.767 -0.917 15.895", "Ga -3.171 -10.947 8.100", "N -1.578 -0.917 7.519", "Ga -3.174 -11.021 13.301", "N -6.355 -0.004 10.058", "Ga -1.573 -0.921 10.714", "N -1.583 -0.916 12.657", "N -3.175 -11.024 15.247", "Ga -1.583 -0.917 15.895", "H 1.619 -6.418 6.500", "H 0.011 -3.691 6.502", "H 0.011 -9.200 6.503", "H -1.595 -6.419 6.500", "H -4.747 -0.907 6.501", "H -1.595 -0.907 6.501", "Ga -1.585 -8.269 18.488", "N -3.176 -9.187 17.840", "Ga -1.587 -8.270 23.672", "N -1.586 -8.269 20.433", "Ga -3.178 -9.188 21.081", "N -3.179 -9.189 23.026", "Ga -3.176 -5.512 18.488", "N 1.598 -6.431 17.840", "Ga -3.178 -5.513 23.673", "N -3.178 -5.513 20.433", "Ga 1.597 -6.432 21.081", "N 1.596 -6.432 23.026", "Ga -4.768 -2.756 18.488", "N 0.007 -3.674 17.840", "Ga -4.770 -2.757 23.674", "N -4.769 -2.756 20.433", "Ga 0.006 -3.675 21.081", "N 0.004 -3.676 23.026", "Ga 1.598 -8.268 18.488", "N 0.007 -9.187 17.840", "Ga 1.595 -8.270 23.674", "N 1.597 -8.269 20.433", "Ga 0.006 -9.188 21.080", "N 0.005 -9.188 23.025", "Ga 0.007 -5.512 18.487", "N -1.585 -6.431 17.840", "Ga 0.004 -5.513 23.673", "N 0.006 -5.513 20.433", "Ga -1.586 -6.431 21.080", "N -1.587 -6.432 23.025", "Ga -1.585 -2.756 18.488", "N -3.176 -3.674 17.841", "Ga -1.588 -2.757 23.672", "N -1.586 -2.756 20.433", "Ga -3.178 -3.675 21.080", "N -3.179 -3.676 23.026", "Ga 0.007 -11.025 18.487", "N -4.768 -0.918 17.840", "Ga 0.004 -11.026 23.672", "N 0.005 -11.026 20.433", "Ga -4.769 -0.919 21.080", "N -4.770 -0.919 23.026", "Ga -3.176 -11.025 18.488", "N -1.585 -0.918 17.840", "Ga -3.179 -11.026 23.675", "N -3.177 -11.025 20.433", "Ga -1.586 -0.919 21.080", "N -1.587 -0.919 23.026", "Ga -1.583 -8.270 28.875", "N -1.588 -8.270 25.616", "Ga -3.177 -9.188 26.267", "N -3.176 -9.187 28.213", "N -1.572 -8.263 30.833", "Ga -3.195 -9.195 31.464", "Ga -3.177 -5.516 28.865", "N -3.179 -5.514 25.618", "Ga 1.595 -6.431 26.265", "N 1.595 -6.431 28.211", "N -3.171 -5.505 30.819", "Ga 1.585 -6.441 31.477", "Ga -4.774 -2.761 28.853", "N -4.771 -2.758 25.620", "Ga 0.001 -3.675 26.265", "N -0.002 -3.675 28.210", "N -4.773 -2.749 30.799", "Ga 0.002 -3.680 31.515", "Ga 1.589 -8.273 28.848", "N 1.594 -8.271 25.621", "Ga 0.001 -9.191 26.266", "N -0.002 -9.193 28.211", "N 1.596 -8.271 30.784", "Ga 0.023 -9.182 31.583", "Ga -0.002 -5.514 28.856", "N 0.002 -5.514 25.619", "Ga -1.589 -6.435 26.267", "N -1.591 -6.437 28.213", "N 0.009 -5.517 30.797", "Ga -1.576 -6.430 31.560", "Ga -1.590 -2.755 28.868", "N -1.590 -2.757 25.617", "Ga -3.179 -3.677 26.268", "N -3.179 -3.679 28.215", "N -1.579 -2.757 30.817", "Ga -3.187 -3.674 31.514", "Ga 0.005 -11.024 28.876", "N 0.003 -11.026 25.616", "Ga -4.769 -0.919 26.267", "N -4.767 -0.919 28.214", "N 0.017 -11.022 30.832", "Ga -4.788 -0.921 31.478", "Ga -6.368 -0.005 28.847", "N -3.180 -11.027 25.621", "Ga -1.591 -0.920 26.265", "N -1.595 -0.921 28.210", "N -3.184 -11.022 30.786", "Ga -1.578 -0.914 31.561", "Pd 1.801 -9.853 33.587", "Pd -2.600 -10.452 35.563", "Pd -3.825 -0.038 37.519", "Pd -2.052 -8.637 33.638", "Pd -0.114 -9.221 35.594", "Pd 1.839 -9.832 37.515", "Pd 0.381 -7.385 33.591", "Pd -4.011 -8.010 35.554", "Pd -2.058 -8.615 37.516", "Pd 0.058 -1.286 33.605", "Pd -4.365 -1.871 35.570", "Pd -2.408 -2.487 37.518", "Pd -3.832 -0.032 33.640", "Pd -1.880 -0.648 35.591", "Pd 0.071 -1.260 37.513", "Pd -4.871 -3.747 33.615", "Pd -2.947 -4.319 35.577", "Pd -0.991 -4.935 37.515", "Pd -2.424 -2.462 33.631", "Pd -0.463 -3.106 35.576", "Pd -4.882 -3.715 37.511", "Pd -3.452 -6.202 33.625", "Pd -1.529 -6.770 35.588", "Pd 0.424 -7.382 37.515", "Pd -1.019 -4.915 33.615", "Pd 0.950 -5.563 35.559", "Pd -3.471 -6.166 37.511", "Pd -1.874 -0.652 39.434", "Pd 0.071 -1.266 41.363", "Pd -4.347 -1.881 43.294", "Pd -2.399 -2.497 45.216", "Pd -0.452 -3.114 47.128", "Pd -4.872 -3.726 49.055", "Pd -2.584 -10.451 39.438", "Pd -3.818 -0.041 41.363", "Pd -1.871 -0.657 43.293", "Pd 0.076 -1.272 45.216", "Pd -4.342 -1.889 47.128", "Pd -2.397 -2.501 49.055", "Pd -0.107 -9.225 39.434", "Pd 1.839 -9.841 41.363", "Pd -2.579 -10.457 43.294", "Pd -3.813 -0.047 45.216", "Pd -1.866 -0.663 47.128", "Pd 0.079 -1.276 49.055", "Pd -0.458 -3.104 39.434", "Pd -4.880 -3.716 41.364", "Pd -2.933 -4.331 43.294", "Pd -0.985 -4.948 45.216", "Pd 0.963 -5.564 47.128", "Pd -3.458 -6.176 49.055", "Pd -4.353 -1.876 39.437", "Pd -2.403 -2.492 41.363", "Pd -0.456 -3.107 43.293", "Pd -4.875 -3.722 45.216", "Pd -2.927 -4.339 47.128", "Pd -0.982 -4.951 49.055", "Pd 0.956 -5.554 39.437", "Pd -3.465 -6.166 41.364", "Pd -1.518 -6.781 43.294", "Pd 0.430 -7.398 45.216", "Pd -3.988 -8.014 47.128", "Pd -2.043 -8.627 49.055", "Pd -2.939 -4.325 39.434", "Pd -0.990 -4.941 41.363", "Pd 0.958 -5.557 43.294", "Pd -3.460 -6.173 45.217", "Pd -1.513 -6.789 47.128", "Pd 0.433 -7.402 49.055", "Pd -3.997 -8.002 39.439", "Pd -2.049 -8.616 41.364", "Pd -0.103 -9.232 43.293", "Pd 1.844 -9.848 45.216", "Pd -2.574 -10.464 47.128", "Pd -3.811 -0.051 49.055", "Pd -1.524 -6.774 39.433", "Pd 0.425 -7.391 41.363", "Pd -3.993 -8.007 43.294", "Pd -2.045 -8.623 45.217", "Pd -0.098 -9.239 47.128", "Pd 1.847 -9.852 49.055"], "doped": ["Ga -1.651 -8.303 8.076", "N -3.171 -9.187 7.436", "Ga -1.578 -8.267 13.278", "N -1.570 -8.262 10.033", "Ga -3.169 -9.184 10.672", "N -3.168 -9.185 12.625", "N -1.575 -8.267 15.224", "Ga -3.166 -9.185 15.872", "Ga -3.171 -5.426 8.078", "N 1.604 -6.429 7.494", "Ga -3.168 -5.508 13.277", "N -3.169 -5.520 10.035", "Ga 1.610 -6.434 10.690", "N 1.606 -6.428 12.633", "N -3.166 -5.510 15.224", "Ga 1.609 -6.429 15.872", "Ga -4.698 -2.791 8.076", "N 0.012 -3.673 7.496", "Ga -4.757 -2.755 13.278", "N -4.767 -2.750 10.034", "Ga 0.014 -3.661 10.689", "N 0.015 -3.673 12.633", "N -4.757 -2.754 15.224", "Ga 0.017 -3.672 15.872", "Ga 1.675 -8.303 8.076", "N 0.012 -9.180 7.497", "Ga 1.608 -8.267 13.278", "N 1.597 -8.262 10.033", "Ga 0.014 -9.175 10.690", "N 0.015 -9.186 12.633", "N 1.609 -8.267 15.224", "Ga 0.017 -9.185 15.872", "Ga 0.012 -5.518 8.119", "N -1.581 -6.430 7.494", "Ga 0.015 -5.510 13.281", "N 0.014 -5.507 10.036", "Ga -1.582 -6.434 10.690", "N -1.575 -6.428 12.633", "N 0.017 -5.510 15.226", "Ga -1.575 -6.429 15.872", "Ga -1.644 -2.791 8.077", "N -3.171 -3.669 7.439", "Ga -1.578 -2.755 13.278", "N -1.572 -2.750 10.034", "Ga -3.169 -3.673 10.673", "N -3.168 -3.672 12.625", "N -1.575 -2.754 15.224", "Ga -3.166 -3.672 15.872", "Ga 0.012 -11.021 8.121", "N -4.764 -0.917 7.495", "Ga 0.015 -11.023 13.281", "N 0.014 -11.023 10.038", "Ga -4.769 -0.921 10.690", "N -4.758 -0.915 12.633", "N 0.017 -11.023 15.226", "Ga -4.758 -0.916 15.872", "Ga -3.171 -10.947 8.076", "N -1.578 -0.917 7.495", "Ga -3.168 -11.020 13.278", "N -6.352 -0.004 10.034", "Ga -1.569 -0.921 10.690", "N -1.577 -0.915 12.633", "N -3.166 -11.023 15.224", "Ga -1.574 -0.916 15.872", "H 1.619 -6.418 6.475", "H 0.011 -3.691 6.477", "H 0.011 -9.200 6.478", "H -1.595 -6.419 6.476", "H -4.747 -0.907 6.476", "H -1.595 -0.907 6.476", "Ga -1.573 -8.267 18.465", "N -3.164 -9.186 17.818", "Ga -1.568 -8.266 23.648", "N -1.572 -8.266 20.411", "Ga -3.163 -9.186 21.059", "N -3.161 -9.186 23.005", "Ga -3.164 -5.510 18.465", "N 1.610 -6.429 17.817", "Ga -3.161 -5.509 23.652", "N -3.163 -5.510 20.411", "Ga 1.611 -6.429 21.058", "N 1.613 -6.428 23.004", "Ga -4.756 -2.754 18.466", "N 0.018 -3.672 17.818", "Ga -4.752 -2.754 23.655", "N -4.754 -2.754 20.411", "Ga 0.020 -3.672 21.060", "N 0.022 -3.672 23.006", "Ga 1.610 -8.267 18.465", "N 0.018 -9.185 17.818", "Ga 1.612 -8.266 23.650", "N 1.612 -8.266 20.411", "Ga 0.020 -9.186 21.057", "N 0.022 -9.186 23.002", "Ga 0.019 -5.510 18.465", "N -1.573 -6.429 17.818", "Ga 0.022 -5.510 23.653", "N 0.020 -5.510 20.411", "Ga -1.571 -6.428 21.058", "N -1.570 -6.428 23.003", "Ga -1.573 -2.754 18.466", "N -3.164 -3.672 17.818", "Ga -1.570 -2.753 23.653", "N -1.571 -2.754 20.411", "Ga -3.163 -3.672 21.059", "N -3.162 -3.672 23.005", "Ga 0.019 -11.023 18.465", "N -4.756 -0.916 17.817", "Ga 0.022 -11.023 23.652", "N 0.020 -11.023 20.410", "Ga -4.754 -0.916 21.059", "N -4.752 -0.917 23.005", "Ga -3.164 -11.023 18.465", "N -1.573 -0.916 17.818", "Ga -3.161 -11.025 23.652", "N -3.163 -11.023 20.411", "Ga -1.571 -0.916 21.059", "N -1.570 -0.916 23.004", "Ga -1.567 -8.268 28.836", "N -1.565 -8.266 25.593", "Ga -3.157 -9.184 26.231", "N -3.152 -9.182 28.172", "N -1.597 -8.291 30.797", "Ge -3.175 -9.195 31.514", "Ga -3.154 -5.509 28.850", "N -3.159 -5.509 25.598", "Ga 1.616 -6.427 26.245", "N 1.619 -6.429 28.192", "N -3.147 -5.497 30.799", "Ga 1.615 -6.431 31.482", "Ga -4.753 -2.756 28.838", "N -4.751 -2.753 25.602", "Ga 0.021 -3.672 26.247", "N 0.021 -3.674 28.192", "N -4.760 -2.739 30.779", "Ga 0.022 -3.687 31.509", "Ga 1.624 -8.272 28.818", "N 1.613 -8.266 25.596", "Ga 0.023 -9.186 26.246", "N 0.025 -9.185 28.196", "N 1.671 -8.296 30.767", "Ga 0.039 -9.196 31.608", "Ga 0.021 -5.514 28.838", "N 0.023 -5.510 25.599", "Ga -1.569 -6.430 26.245", "N -1.569 -6.433 28.191", "N 0.030 -5.539 30.775", "Ga -1.561 -6.428 31.564", "Ga -1.565 -2.749 28.854", "N -1.569 -2.753 25.599", "Ga -3.158 -3.673 26.251", "N -3.156 -3.671 28.197", "N -1.547 -2.743 30.800", "Ga -3.165 -3.663 31.503", "Ga 0.030 -11.019 28.865", "N 0.024 -11.022 25.598", "Ga -4.748 -0.915 26.250", "N -4.746 -0.911 28.198", "N 0.041 -11.018 30.816", "Ga -4.762 -0.919 31.485", "Ga -6.342 0.012 28.819", "N -3.159 -11.026 25.598", "Ga -1.570 -0.916 26.249", "N -1.568 -0.913 28.196", "N -3.155 -10.954 30.769", "Ga -1.562 -0.909 31.576", "Pd 1.821 -9.888 33.553", "Pd -2.587 -10.482 35.556", "Pd -3.805 -0.057 37.509", "Pd -2.047 -8.662 33.618", "Pd -0.099 -9.240 35.572", "Pd 1.856 -9.852 37.509", "Pd 0.392 -7.405 33.563", "Pd -4.001 -8.036 35.544", "Pd -2.042 -8.639 37.507", "Pd 0.077 -1.323 33.590", "Pd -4.348 -1.901 35.568", "Pd -2.391 -2.511 37.518", "Pd -3.819 -0.062 33.646", "Pd -1.861 -0.668 35.582", "Pd 0.089 -1.282 37.511", "Pd -4.850 -3.776 33.604", "Pd -2.929 -4.344 35.575", "Pd -0.974 -4.960 37.513", "Pd -2.410 -2.486 33.629", "Pd -0.444 -3.131 35.575", "Pd -4.864 -3.741 37.510", "Pd -3.435 -6.221 33.623", "Pd -1.512 -6.800 35.572", "Pd 0.438 -7.407 37.506", "Pd -1.002 -4.928 33.606", "Pd 0.963 -5.590 35.550", "Pd -3.453 -6.193 37.505", "Pd -1.856 -0.668 39.430", "Pd 0.088 -1.281 41.359", "Pd -4.336 -1.893 43.291", "Pd -2.394 -2.503 45.214", "Pd -0.452 -3.114 47.128", "Pd -4.872 -3.726 49.055", "Pd -2.564 -10.470 39.435", "Pd -3.801 -0.057 41.361", "Pd -1.860 -0.668 43.290", "Pd 0.081 -1.278 45.215", "Pd -4.342 -1.889 47.128", "Pd -2.397 -2.501 49.055", "Pd -0.091 -9.244 39.430", "Pd 1.855 -9.856 41.361", "Pd -2.568 -10.469 43.292", "Pd -3.809 -0.054 45.215", "Pd -1.866 -0.663 47.128", "Pd 0.079 -1.276 49.055", "Pd -0.441 -3.122 39.433", "Pd -4.865 -3.733 41.360", "Pd -2.923 -4.343 43.290", "Pd -0.980 -4.953 45.214", "Pd 0.963 -5.564 47.128", "Pd -3.458 -6.176 49.055", "Pd -4.333 -1.894 39.433", "Pd -2.388 -2.507 41.359", "Pd -0.446 -3.117 43.289", "Pd -4.870 -3.728 45.215", "Pd -2.927 -4.339 47.128", "Pd -0.982 -4.951 49.055", "Pd 0.971 -5.577 39.434", "Pd -3.451 -6.184 41.361", "Pd -1.508 -6.793 43.292", "Pd 0.435 -7.403 45.215", "Pd -3.988 -8.014 47.128", "Pd -2.043 -8.627 49.055", "Pd -2.922 -4.350 39.433", "Pd -0.976 -4.959 41.360", "Pd 0.968 -5.568 43.292", "Pd -3.455 -6.178 45.215", "Pd -1.513 -6.789 47.128", "Pd 0.433 -7.402 49.055", "Pd -3.981 -8.023 39.436", "Pd -2.035 -8.633 41.362", "Pd -0.092 -9.243 43.292", "Pd 1.849 -9.854 45.216", "Pd -2.573 -10.464 47.128", "Pd -3.811 -0.051 49.055", "Pd -1.507 -6.799 39.430", "Pd 0.438 -7.408 41.362", "Pd -3.983 -8.018 43.293", "Pd -2.040 -8.629 45.216", "Pd -0.098 -9.239 47.128", "Pd 1.847 -9.852 49.055"]}, "notes_on_the_results": {"warnings": ["The clean cell has a built-in field, so its band edges are followed to the boundary, and in r²SCAN its barriers change by 0.03 eV for each Å by which that is placed differently.", "In r²SCAN a site about halfway to the interior of GaN differs from the like site there by −0.80 eV, so that reference depends on its depth or its neighbours.", "In r²SCAN the segregation energy from GaN changes by +0.31 eV at the lower density, so the main value isn't a lone dopant's."]}, "run_times": ["r²SCAN relaxation in our DFT code, 25 runs (247 atoms): 505 to 3,457 s each on 16 vCPUs (AMD EPYC, Intel Xeon).", "search of the dopant's sites with the learned potential PET-MAD (247 atoms): 421 s on 16 vCPUs (Intel Xeon).", "r²SCAN single point in our DFT code, 11 runs (247 atoms): 716 to 885 s each on 32 vCPUs (AMD EPYC).", "HSE06 single point in our DFT code, 10 runs (247 atoms): 375 to 702 s each on 60 vCPUs (AMD EPYC, Intel Xeon).", "r²SCAN single point in our DFT code, 10 runs (247 atoms): 267 to 447 s each on 16 vCPUs (AMD EPYC).", "r²SCAN relaxation in our DFT code, 3 runs (494 atoms): 447 to 1,698 s each on 60 vCPUs (AMD EPYC, Intel Xeon).", "r²SCAN single point in our DFT code, 3 runs (494 atoms): 598 to 1,197 s each on 60 vCPUs (AMD EPYC, Intel Xeon).", "r²SCAN band edges of a bulk crystal in our DFT code, 2 runs (4 atoms): 7 to 9 s each on 16 vCPUs (AMD EPYC).", "HSE06 band edges of a bulk crystal in our DFT code (4 atoms): 11 s on 16 vCPUs (AMD EPYC)."]}